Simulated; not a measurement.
{"material": "amorphous B₀.₆Si₀.₄O₁.₀₃N₀.₄₄ on 4H-SiC", "family": "amorphous insulators on GaN and silicon carbide", "design": {"channel": "4H-SiC", "host": "B", "guest": "Si", "share": 0.4, "nitrogen": 0.3}, "what": "one periodic stack of amorphous B₀.₆Si₀.₄O₁.₀₃N₀.₄₄ and 4H-SiC(0001), with two interfaces", "formula": "B30C120H24N26O58Si140", "method": "Quenched from the melt with the learned potential PET-MAD, and partly relaxed in r²SCAN with the channel's inner planes held. The barriers use this stack's line-up, HSE06 edges for the channel, and dielectric-dependent PBE0 edges for the vibrating glass. The channel is two mirrored halves, whose backs are capped with hydrogen and face each other across a gap.", "check_against_measurements": {"summary": "Barriers for holes were compared with 18 photoemission values from three groups, mostly of simple oxides on GaN. A change of insulator within one group's values was 0.63 eV off, against 1.03 eV for predicting no change, but among the metal oxides alone it was hardly better than predicting no change. Barriers for electrons failed the same check (1.6 eV off, no better than no change), and oxynitrides, the interface's own dipole and the other properties are unchecked.", "properties": {"barrier for holes": {"bar": "missed, with an error in a change of 0.63 eV, where 0.5 was allowed and predicting no change gives 1.03", "least_change_taken_as_resolved": "0.65 eV"}}, "failed": {"barrier for electrons": "an error in a change of 1.63 eV, against a bar of 0.50 and 1.60 for predicting no change"}}, "known_limit": "Against 12 measured cases on GaN and SiC, ten of this method's conduction edges were within about 0.8 eV, as often high as low. MgO's was about 3 eV too low, and that of an oxide of Al and Ti 1.5 eV too high. So a change in the barrier for electrons between insulators was no better than predicting none.", "caveats": ["By our own rule, a cell is partly crystallised if its cations' strongest Bragg peak is over half a perfect crystal's. Glassy ones have 0.15 to 0.4 of it, and some lie between.", "The hybrid's gaps of these glasses can miss those of real films by about 2 eV either way. Silica's is 9.9 eV against a measured 8.9 (Afanas'ev and Stesmans, 2000), and MgO's barriers on GaN are 2.3 eV for holes and 0.1 for electrons, against a measured 1.2 and 2.8 (Supardan and colleagues, 2019)."], "quench_ps": 13.8, "partly_crystallised": false, "strongest_bragg_peak_of_the_cations": 0.21, "barriers_ev": {"electrons": 3.865, "holes": 0.857}, "r2scan_gap_at_one_k_point_ev": 0.944, "largest_force_left_ev_angstrom": 0.173, "structure_from_learned_potential": {"lattice_angstrom": [[9.228, 5.328, 0.0], [-9.228, 5.328, 0.0], [0.0, 0.0, 46.863]], "sites_fractional": [["Si", 0.0063, 0.4997, 0.5848], ["Si", 0.1682, 0.8357, 0.5823], ["Si", 0.0075, 0.0068, 0.5847], ["Si", 0.1676, 0.341, 0.5845], ["Si", 0.3374, 0.6748, 0.5847], ["Si", 0.3384, 0.1667, 0.5832], ["Si", 0.4973, 0.5038, 0.585], ["Si", 0.6655, 0.8398, 0.585], ["Si", 0.4963, 0.0039, 0.5842], ["Si", 0.6733, 0.3374, 0.5866], ["Si", 0.8482, 0.6764, 0.587], ["Si", 0.8369, 0.1682, 0.5832], ["C", 0.1687, 0.6678, 0.5712], ["C", 0.3334, 0.0012, 0.5694], ["C", 0.1731, 0.1747, 0.5722], ["C", 0.3343, 0.5063, 0.5711], ["C", 0.5013, 0.8393, 0.5705], ["C", 0.5058, 0.3387, 0.5726], ["C", 0.6721, 0.671, 0.5747], ["C", 0.8364, 0.0008, 0.5716], ["C", 0.668, 0.17, 0.5722], ["C", 0.8388, 0.5044, 0.5735], ["C", 0.0033, 0.8396, 0.5705], ["C", 0.001, 0.3345, 0.57], ["Si", 0.167, 0.6663, 0.5309], ["Si", 0.3333, 0.9999, 0.53], ["Si", 0.1677, 0.1681, 0.5312], ["Si", 0.3332, 0.5012, 0.5309], ["Si", 0.5, 0.8344, 0.5307], ["Si", 0.5015, 0.3345, 0.5314], ["Si", 0.668, 0.6675, 0.5321], ["Si", 0.8337, 0.9996, 0.531], ["Si", 0.6667, 0.1674, 0.5313], ["Si", 0.8341, 0.5007, 0.5318], ["Si", 0.9999, 0.8342, 0.5307], ["Si", 0.0002, 0.3337, 0.5304], ["C", 0.1667, 0.5, 0.5177], ["C", 0.3333, 0.8333, 0.5177], ["C", 0.1667, 1.0, 0.5177], ["C", 0.3333, 0.3333, 0.5177], ["C", 0.5, 0.6667, 0.5177], ["C", 0.5, 0.1667, 0.5177], ["C", 0.6667, 0.5, 0.5177], ["C", 0.8333, 0.8333, 0.5177], ["C", 0.6667, 1.0, 0.5177], ["C", 0.8333, 0.3333, 0.5177], ["C", 0.0, 0.6667, 0.5177], ["C", 0.0, 0.1667, 0.5177], ["Si", 0.1667, 0.5, 0.4773], ["Si", 0.3333, 0.8333, 0.4773], ["Si", 0.1667, 1.0, 0.4773], ["Si", 0.3333, 0.3333, 0.4773], ["Si", 0.5, 0.6667, 0.4773], ["Si", 0.5, 0.1667, 0.4773], ["Si", 0.6667, 0.5, 0.4773], ["Si", 0.8333, 0.8333, 0.4773], ["Si", 0.6667, 1.0, 0.4773], ["Si", 0.8333, 0.3333, 0.4773], ["Si", 0.0, 0.6667, 0.4773], ["Si", 0.0, 0.1667, 0.4773], ["C", 0.1667, 0.6667, 0.4639], ["C", 0.3333, 0.0, 0.4639], ["C", 0.1667, 0.1667, 0.4639], ["C", 0.3333, 0.5, 0.4639], ["C", 0.5, 0.8333, 0.4639], ["C", 0.5, 0.3333, 0.4639], ["C", 0.6667, 0.6667, 0.4639], ["C", 0.8333, 0.0, 0.4639], ["C", 0.6667, 0.1667, 0.4639], ["C", 0.8333, 0.5, 0.4639], ["C", 0.0, 0.8333, 0.4639], ["C", 0.0, 0.3333, 0.4639], ["Si", 0.1667, 0.6667, 0.4236], ["Si", 0.3333, 0.0, 0.4236], ["Si", 0.1667, 0.1667, 0.4236], ["Si", 0.3333, 0.5, 0.4236], ["Si", 0.5, 0.8333, 0.4236], ["Si", 0.5, 0.3333, 0.4236], ["Si", 0.6667, 0.6667, 0.4236], ["Si", 0.8333, 0.0, 0.4236], ["Si", 0.6667, 0.1667, 0.4236], ["Si", 0.8333, 0.5, 0.4236], ["Si", 0.0, 0.8333, 0.4236], ["Si", 0.0, 0.3333, 0.4236], ["C", 1.0, 0.5, 0.4103], ["C", 0.1667, 0.8333, 0.4103], ["C", 0.0, 0.0, 0.4103], ["C", 0.1667, 0.3333, 0.4103], ["C", 0.3333, 0.6667, 0.4103], ["C", 0.3333, 0.1667, 0.4103], ["C", 0.5, 0.5, 0.4103], ["C", 0.6667, 0.8333, 0.4103], ["C", 0.5, 1.0, 0.4103], ["C", 0.6667, 0.3333, 0.4103], ["C", 0.8333, 0.6667, 0.4103], ["C", 0.8333, 0.1667, 0.4103], ["Si", 1.0, 0.5, 0.3699], ["Si", 0.1667, 0.8333, 0.3699], ["Si", 0.0, 0.0, 0.3699], ["Si", 0.1667, 0.3333, 0.3699], ["Si", 0.3333, 0.6667, 0.3699], ["Si", 0.3333, 0.1667, 0.3699], ["Si", 0.5, 0.5, 0.3699], ["Si", 0.6667, 0.8333, 0.3699], ["Si", 0.5, 1.0, 0.3699], ["Si", 0.6667, 0.3333, 0.3699], ["Si", 0.8333, 0.6667, 0.3699], ["Si", 0.8333, 0.1667, 0.3699], ["C", 0.1667, 0.6667, 0.3564], ["C", 0.3333, 0.0, 0.3564], ["C", 0.1667, 0.1667, 0.3564], ["C", 0.3333, 0.5, 0.3564], ["C", 0.5, 0.8333, 0.3564], ["C", 0.5, 0.3333, 0.3564], ["C", 0.6667, 0.6667, 0.3564], ["C", 0.8333, 0.0, 0.3564], ["C", 0.6667, 0.1667, 0.3564], ["C", 0.8333, 0.5, 0.3564], ["C", 0.0, 0.8333, 0.3564], ["C", 0.0, 0.3333, 0.3564], ["H", 0.1667, 0.6667, 0.3336], ["H", 0.3333, 0.0, 0.3336], ["H", 0.1667, 0.1667, 0.3336], ["H", 0.3333, 0.5, 0.3336], ["H", 0.5, 0.8333, 0.3336], ["H", 0.5, 0.3333, 0.3336], ["H", 0.6667, 0.6667, 0.3336], ["H", 0.8333, 0.0, 0.3336], ["H", 0.6667, 0.1667, 0.3336], ["H", 0.8333, 0.5, 0.3336], ["H", 0.0, 0.8333, 0.3336], ["H", 0.0, 0.3333, 0.3336], ["Si", 0.0089, 0.5085, 0.9973], ["Si", 0.1689, 0.8396, 0.0018], ["Si", 0.0033, 0.0046, 0.0035], ["Si", 0.1619, 0.3244, 0.9992], ["Si", 0.3313, 0.6675, 0.9988], ["Si", 0.3367, 0.1689, 0.0022], ["Si", 0.5009, 0.4953, 0.0004], ["Si", 0.668, 0.8318, 0.0016], ["Si", 0.4966, 0.0, 0.0015], ["Si", 0.6656, 0.3305, 0.9988], ["Si", 0.8339, 0.6722, 0.0], ["Si", 0.8295, 0.1697, 0.9999], ["C", 0.1688, 0.6706, 0.0133], ["C", 0.3338, 0.0017, 0.0156], ["C", 0.17, 0.1687, 0.0152], ["C", 0.331, 0.4978, 0.011], ["C", 0.5003, 0.8323, 0.0124], ["C", 0.5038, 0.334, 0.0146], ["C", 0.6658, 0.6652, 0.0138], ["C", 0.8323, 0.0025, 0.0136], ["C", 0.6648, 0.1664, 0.0138], ["C", 0.8364, 0.5025, 0.0103], ["C", 0.9997, 0.8346, 0.0141], ["C", 0.0004, 0.3363, 0.0117], ["Si", 0.1669, 0.6669, 0.0537], ["Si", 0.3335, 0.0005, 0.0549], ["Si", 0.1677, 0.1676, 0.0547], ["Si", 0.3325, 0.4993, 0.053], ["Si", 0.4997, 0.8328, 0.0537], ["Si", 0.5011, 0.3334, 0.0543], ["Si", 0.6664, 0.666, 0.0541], ["Si", 0.8327, 0.0008, 0.0541], ["Si", 0.6662, 0.167, 0.054], ["Si", 0.8341, 0.5003, 0.0527], ["Si", 1.0, 0.8332, 0.0544], ["Si", 0.0002, 0.3343, 0.0531], ["C", 0.1667, 0.5, 0.067], ["C", 0.3333, 0.8333, 0.067], ["C", 0.1667, 1.0, 0.067], ["C", 0.3333, 0.3333, 0.067], ["C", 0.5, 0.6667, 0.067], ["C", 0.5, 0.1667, 0.067], ["C", 0.6667, 0.5, 0.067], ["C", 0.8333, 0.8333, 0.067], ["C", 0.6667, 1.0, 0.067], ["C", 0.8333, 0.3333, 0.067], ["C", 0.0, 0.6667, 0.067], ["C", 0.0, 0.1667, 0.067], ["Si", 0.1667, 0.5, 0.1075], ["Si", 0.3333, 0.8333, 0.1075], ["Si", 0.1667, 1.0, 0.1075], ["Si", 0.3333, 0.3333, 0.1075], ["Si", 0.5, 0.6667, 0.1075], ["Si", 0.5, 0.1667, 0.1075], ["Si", 0.6667, 0.5, 0.1075], ["Si", 0.8333, 0.8333, 0.1075], ["Si", 0.6667, 1.0, 0.1075], ["Si", 0.8333, 0.3333, 0.1075], ["Si", 0.0, 0.6667, 0.1075], ["Si", 0.0, 0.1667, 0.1075], ["C", 0.1667, 0.6667, 0.1209], ["C", 0.3333, 0.0, 0.1209], ["C", 0.1667, 0.1667, 0.1209], ["C", 0.3333, 0.5, 0.1209], ["C", 0.5, 0.8333, 0.1209], ["C", 0.5, 0.3333, 0.1209], ["C", 0.6667, 0.6667, 0.1209], ["C", 0.8333, 0.0, 0.1209], ["C", 0.6667, 0.1667, 0.1209], ["C", 0.8333, 0.5, 0.1209], ["C", 0.0, 0.8333, 0.1209], ["C", 0.0, 0.3333, 0.1209], ["Si", 0.1667, 0.6667, 0.1612], ["Si", 0.3333, 0.0, 0.1612], ["Si", 0.1667, 0.1667, 0.1612], ["Si", 0.3333, 0.5, 0.1612], ["Si", 0.5, 0.8333, 0.1612], ["Si", 0.5, 0.3333, 0.1612], ["Si", 0.6667, 0.6667, 0.1612], ["Si", 0.8333, 0.0, 0.1612], ["Si", 0.6667, 0.1667, 0.1612], ["Si", 0.8333, 0.5, 0.1612], ["Si", 0.0, 0.8333, 0.1612], ["Si", 0.0, 0.3333, 0.1612], ["C", 1.0, 0.5, 0.1745], ["C", 0.1667, 0.8333, 0.1745], ["C", 0.0, 0.0, 0.1745], ["C", 0.1667, 0.3333, 0.1745], ["C", 0.3333, 0.6667, 0.1745], ["C", 0.3333, 0.1667, 0.1745], ["C", 0.5, 0.5, 0.1745], ["C", 0.6667, 0.8333, 0.1745], ["C", 0.5, 1.0, 0.1745], ["C", 0.6667, 0.3333, 0.1745], ["C", 0.8333, 0.6667, 0.1745], ["C", 0.8333, 0.1667, 0.1745], ["Si", 1.0, 0.5, 0.2149], ["Si", 0.1667, 0.8333, 0.2149], ["Si", 0.0, 0.0, 0.2149], ["Si", 0.1667, 0.3333, 0.2149], ["Si", 0.3333, 0.6667, 0.2149], ["Si", 0.3333, 0.1667, 0.2149], ["Si", 0.5, 0.5, 0.2149], ["Si", 0.6667, 0.8333, 0.2149], ["Si", 0.5, 1.0, 0.2149], ["Si", 0.6667, 0.3333, 0.2149], ["Si", 0.8333, 0.6667, 0.2149], ["Si", 0.8333, 0.1667, 0.2149], ["C", 0.1667, 0.6667, 0.2284], ["C", 0.3333, 0.0, 0.2284], ["C", 0.1667, 0.1667, 0.2284], ["C", 0.3333, 0.5, 0.2284], ["C", 0.5, 0.8333, 0.2284], ["C", 0.5, 0.3333, 0.2284], ["C", 0.6667, 0.6667, 0.2284], ["C", 0.8333, 0.0, 0.2284], ["C", 0.6667, 0.1667, 0.2284], ["C", 0.8333, 0.5, 0.2284], ["C", 0.0, 0.8333, 0.2284], ["C", 0.0, 0.3333, 0.2284], ["H", 0.1667, 0.6667, 0.2512], ["H", 0.3333, 0.0, 0.2512], ["H", 0.1667, 0.1667, 0.2512], ["H", 0.3333, 0.5, 0.2512], ["H", 0.5, 0.8333, 0.2512], ["H", 0.5, 0.3333, 0.2512], ["H", 0.6667, 0.6667, 0.2512], ["H", 0.8333, 0.0, 0.2512], ["H", 0.6667, 0.1667, 0.2512], ["H", 0.8333, 0.5, 0.2512], ["H", 0.0, 0.8333, 0.2512], ["H", 0.0, 0.3333, 0.2512], ["Si", 0.2846, 0.8751, 0.8965], ["O", 0.9799, 0.209, 0.702], ["O", 0.8121, 0.1767, 0.965], ["N", 0.6843, 0.8208, 0.9641], ["B", 0.8861, 0.0834, 0.6884], ["B", 0.7626, 0.3603, 0.8507], ["B", 0.5535, 0.9727, 0.9055], ["O", 0.5119, 0.8434, 0.668], ["O", 0.2934, 0.271, 0.7402], ["B", 0.6457, 0.9583, 0.6752], ["O", 0.6278, 0.4828, 0.6468], ["N", 0.4128, 0.9767, 0.8098], ["N", 0.6724, 0.3277, 0.6771], ["O", 0.1416, 0.6444, 0.6878], ["O", 0.1319, 0.4209, 0.8205], ["Si", 0.7512, 0.598, 0.8243], ["N", 0.6084, 0.5675, 0.8018], ["B", 0.9913, 0.9669, 0.9175], ["B", 0.3172, 0.1985, 0.6601], ["B", 0.3171, 0.9882, 0.7883], ["O", 0.1883, 0.5268, 0.8727], ["N", 0.5799, 0.7578, 0.7424], ["O", 0.611, 0.5478, 0.7495], ["O", 0.5505, 0.854, 0.9216], ["O", 0.3352, 0.0054, 0.9199], ["N", 0.6992, 0.7039, 0.8474], ["O", 0.3984, 0.5623, 0.8379], ["O", 0.0081, 0.0205, 0.9689], ["O", 0.6854, 0.3256, 0.6224], ["B", 0.7517, 0.2419, 0.8957], ["N", 0.7562, 0.2572, 0.8669], ["O", 0.1516, 0.3527, 0.6195], ["O", 0.6391, 0.855, 0.6194], ["O", 0.5621, 0.8094, 0.8131], ["Si", 0.7346, 0.2352, 0.942], ["O", 0.8575, 0.1704, 0.6174], ["N", 0.3502, 0.0485, 0.7592], ["O", 0.2039, 0.7286, 0.9167], ["O", 0.0416, 0.5343, 0.9622], ["O", 0.5078, 0.4699, 0.966], ["B", 0.2084, 0.5903, 0.7042], ["N", 0.9907, 0.4692, 0.7792], ["N", 0.275, 0.7236, 0.8293], ["N", 0.9698, 0.6985, 0.764], ["N", 0.9201, 0.0672, 0.6586], ["Si", 0.5575, 0.6619, 0.8243], ["O", 0.6985, 0.0712, 0.6556], ["N", 0.6524, 0.114, 0.9139], ["N", 0.9625, 0.913, 0.8603], ["O", 0.3747, 0.3472, 0.6598], ["Si", 0.1476, 0.8001, 0.6903], ["O", 0.187, 0.8682, 0.967], ["O", 0.2897, 0.3871, 0.889], ["O", 0.3088, 0.9145, 0.702], ["B", 0.6663, 0.3782, 0.6475], ["O", 0.136, 0.2808, 0.9646], ["N", 0.6485, 0.3112, 0.9616], ["N", 0.4726, 0.3374, 0.9155], ["O", 0.8532, 0.8616, 0.9258], ["O", 0.9709, 0.964, 0.7792], ["B", 0.3802, 0.3614, 0.9027], ["O", 0.0617, 0.8002, 0.6616], ["Si", 0.4148, 0.227, 0.7478], ["Si", 0.3966, 0.6627, 0.7497], ["O", 0.3296, 0.4949, 0.759], ["Si", 0.333, 0.0077, 0.9538], ["B", 0.0623, 0.3398, 0.6883], ["B", 0.0764, 0.9098, 0.8747], ["O", 0.4562, 0.4954, 0.6189], ["B", 0.5258, 0.2188, 0.6866], ["O", 0.195, 0.4844, 0.9224], ["O", 0.0341, 0.3681, 0.6614], ["O", 0.0494, 0.8185, 0.714], ["B", 0.9812, 0.5795, 0.7723], ["Si", 0.4194, 0.8212, 0.8056], ["N", 0.1972, 0.8877, 0.8659], ["Si", 0.2425, 0.5566, 0.8395], ["Si", 0.6711, 0.9401, 0.7326], ["N", 0.4848, 0.1946, 0.7166], ["O", 0.9032, 0.1786, 0.8003], ["O", 0.5082, 0.3341, 0.7745], ["Si", 0.4142, 0.0151, 0.7276], ["O", 0.0225, 0.4856, 0.6197], ["O", 0.3213, 0.6722, 0.9636], ["N", 0.1755, 0.9169, 0.8025], ["B", 0.8248, 0.099, 0.6425], ["B", 0.0453, 0.0706, 0.6464], ["O", 0.8006, 0.7626, 0.7307], ["N", 0.4719, 0.9949, 0.6215], ["Si", 0.4921, 0.8504, 0.6332], ["B", 0.2378, 0.3456, 0.7545], ["B", 0.2205, 0.467, 0.8948], ["O", 0.447, 0.9139, 0.8853], ["O", 0.0769, 0.9246, 0.9043], ["B", 0.4854, 0.442, 0.6425], ["O", 0.3148, 0.6783, 0.7223], ["B", 0.8036, 0.7981, 0.9515], ["B", 0.0373, 0.7739, 0.6332], ["O", 0.0298, 0.0158, 0.6193], ["O", 0.0487, 0.1133, 0.924], ["Si", 0.2503, 0.8721, 0.8313], ["N", 0.3507, 0.1686, 0.9653], ["O", 0.1594, 0.8294, 0.6169], ["N", 0.8375, 0.5327, 0.7142], ["N", 0.7407, 0.9778, 0.6986], ["B", 0.6139, 0.843, 0.9431], ["O", 0.84, 0.7092, 0.9652], ["O", 0.3571, 0.1487, 0.6175], ["O", 0.1674, 0.4465, 0.7044], ["B", 0.0671, 0.1453, 0.9524], ["B", 0.6635, 0.6883, 0.7412], ["Si", 0.0053, 0.8375, 0.789], ["N", 0.0986, 0.2728, 0.7674], ["B", 0.5713, 0.4822, 0.7757], ["B", 0.7596, 0.4329, 0.6968], ["O", 0.9049, 0.7327, 0.8138], ["B", 0.0711, 0.4029, 0.6335], ["O", 0.8381, 0.346, 0.9172], ["O", 0.1701, 0.1124, 0.6617], ["Si", 0.4984, 0.3257, 0.95], ["Si", 0.1842, 0.6083, 0.9406], ["Si", 0.9457, 0.1022, 0.7741], ["N", 0.7651, 0.4654, 0.8362], ["Si", 0.031, 0.3484, 0.7925], ["B", 0.4236, 0.0886, 0.6347], ["O", 0.5431, 0.9805, 0.7337], ["O", 0.366, 0.7501, 0.7743], ["O", 0.472, 0.9935, 0.9665], ["O", 0.8986, 0.6987, 0.6214], ["O", 0.8077, 0.0385, 0.7527], ["N", 0.4213, 0.1414, 0.6634], ["B", 0.8295, 0.8195, 0.8547], ["O", 0.3558, 0.7014, 0.62], ["Si", 0.908, 0.6943, 0.7296]]}, "structure_after_r2scan": {"lattice_angstrom": [[9.228, 5.328, 0.0], [-9.228, 5.328, 0.0], [0.0, 0.0, 46.863]], "sites_fractional": [["Si", 0.0019, 0.4943, 0.5853], ["Si", 0.1634, 0.8307, 0.5827], ["Si", 0.0028, 0.0014, 0.5846], ["Si", 0.1636, 0.3357, 0.5847], ["Si", 0.3329, 0.6691, 0.5843], ["Si", 0.3335, 0.1616, 0.5832], ["Si", 0.4935, 0.4978, 0.5855], ["Si", 0.6605, 0.8343, 0.5848], ["Si", 0.4918, 0.9987, 0.5841], ["Si", 0.6682, 0.3318, 0.5873], ["Si", 0.8428, 0.6711, 0.5867], ["Si", 0.8321, 0.1623, 0.5837], ["C", 0.1645, 0.6633, 0.5712], ["C", 0.3289, 0.9964, 0.5693], ["C", 0.1688, 0.1701, 0.5721], ["C", 0.3312, 0.5013, 0.5712], ["C", 0.4972, 0.8346, 0.5701], ["C", 0.5018, 0.3338, 0.5727], ["C", 0.6676, 0.6662, 0.5745], ["C", 0.8322, 0.9961, 0.5715], ["C", 0.6645, 0.1656, 0.5723], ["C", 0.8344, 0.4991, 0.5736], ["C", 0.9994, 0.835, 0.5703], ["C", 0.9966, 0.3294, 0.5702], ["Si", 0.1662, 0.6656, 0.531], ["Si", 0.3325, 0.9989, 0.5302], ["Si", 0.1671, 0.1675, 0.5313], ["Si", 0.3326, 0.5003, 0.5311], ["Si", 0.4993, 0.8338, 0.5307], ["Si", 0.501, 0.3338, 0.5317], ["Si", 0.6673, 0.6667, 0.5322], ["Si", 0.833, 0.9988, 0.5312], ["Si", 0.6661, 0.1666, 0.5315], ["Si", 0.8334, 0.4995, 0.5321], ["Si", 0.9994, 0.8336, 0.5308], ["Si", 0.9994, 0.3328, 0.5307], ["C", 0.1667, 0.5, 0.5177], ["C", 0.3333, 0.8333, 0.5177], ["C", 0.1667, 1.0, 0.5177], ["C", 0.3333, 0.3333, 0.5177], ["C", 0.5, 0.6667, 0.5177], ["C", 0.5, 0.1667, 0.5177], ["C", 0.6667, 0.5, 0.5177], ["C", 0.8333, 0.8333, 0.5177], ["C", 0.6667, 1.0, 0.5177], ["C", 0.8333, 0.3333, 0.5177], ["C", 0.0, 0.6667, 0.5177], ["C", 0.0, 0.1667, 0.5177], ["Si", 0.1667, 0.5, 0.4773], ["Si", 0.3333, 0.8333, 0.4773], ["Si", 0.1667, 1.0, 0.4773], ["Si", 0.3333, 0.3333, 0.4773], ["Si", 0.5, 0.6667, 0.4773], ["Si", 0.5, 0.1667, 0.4773], ["Si", 0.6667, 0.5, 0.4773], ["Si", 0.8333, 0.8333, 0.4773], ["Si", 0.6667, 1.0, 0.4773], ["Si", 0.8333, 0.3333, 0.4773], ["Si", 0.0, 0.6667, 0.4773], ["Si", 0.0, 0.1667, 0.4773], ["C", 0.1667, 0.6667, 0.4639], ["C", 0.3333, 0.0, 0.4639], ["C", 0.1667, 0.1667, 0.4639], ["C", 0.3333, 0.5, 0.4639], ["C", 0.5, 0.8333, 0.4639], ["C", 0.5, 0.3333, 0.4639], ["C", 0.6667, 0.6667, 0.4639], ["C", 0.8333, 0.0, 0.4639], ["C", 0.6667, 0.1667, 0.4639], ["C", 0.8333, 0.5, 0.4639], ["C", 0.0, 0.8333, 0.4639], ["C", 0.0, 0.3333, 0.4639], ["Si", 0.1667, 0.6667, 0.4236], ["Si", 0.3333, 0.0, 0.4236], ["Si", 0.1667, 0.1667, 0.4236], ["Si", 0.3333, 0.5, 0.4236], ["Si", 0.5, 0.8333, 0.4236], ["Si", 0.5, 0.3333, 0.4236], ["Si", 0.6667, 0.6667, 0.4236], ["Si", 0.8333, 0.0, 0.4236], ["Si", 0.6667, 0.1667, 0.4236], ["Si", 0.8333, 0.5, 0.4236], ["Si", 0.0, 0.8333, 0.4236], ["Si", 0.0, 0.3333, 0.4236], ["C", 1.0, 0.5, 0.4103], ["C", 0.1667, 0.8333, 0.4103], ["C", 0.0, 0.0, 0.4103], ["C", 0.1667, 0.3333, 0.4103], ["C", 0.3333, 0.6667, 0.4103], ["C", 0.3333, 0.1667, 0.4103], ["C", 0.5, 0.5, 0.4103], ["C", 0.6667, 0.8333, 0.4103], ["C", 0.5, 1.0, 0.4103], ["C", 0.6667, 0.3333, 0.4103], ["C", 0.8333, 0.6667, 0.4103], ["C", 0.8333, 0.1667, 0.4103], ["Si", 1.0, 0.5, 0.3699], ["Si", 0.1667, 0.8333, 0.3699], ["Si", 0.0, 0.0, 0.3699], ["Si", 0.1667, 0.3333, 0.3699], ["Si", 0.3333, 0.6667, 0.3699], ["Si", 0.3333, 0.1667, 0.3699], ["Si", 0.5, 0.5, 0.3699], ["Si", 0.6667, 0.8333, 0.3699], ["Si", 0.5, 1.0, 0.3699], ["Si", 0.6667, 0.3333, 0.3699], ["Si", 0.8333, 0.6667, 0.3699], ["Si", 0.8333, 0.1667, 0.3699], ["C", 0.1667, 0.6667, 0.3564], ["C", 0.3333, 0.0, 0.3564], ["C", 0.1667, 0.1667, 0.3564], ["C", 0.3333, 0.5, 0.3564], ["C", 0.5, 0.8333, 0.3564], ["C", 0.5, 0.3333, 0.3564], ["C", 0.6667, 0.6667, 0.3564], ["C", 0.8333, 0.0, 0.3564], ["C", 0.6667, 0.1667, 0.3564], ["C", 0.8333, 0.5, 0.3564], ["C", 0.0, 0.8333, 0.3564], ["C", 0.0, 0.3333, 0.3564], ["H", 0.1667, 0.6667, 0.3336], ["H", 0.3333, 0.0, 0.3336], ["H", 0.1667, 0.1667, 0.3336], ["H", 0.3333, 0.5, 0.3336], ["H", 0.5, 0.8333, 0.3336], ["H", 0.5, 0.3333, 0.3336], ["H", 0.6667, 0.6667, 0.3336], ["H", 0.8333, 0.0, 0.3336], ["H", 0.6667, 0.1667, 0.3336], ["H", 0.8333, 0.5, 0.3336], ["H", 0.0, 0.8333, 0.3336], ["H", 0.0, 0.3333, 0.3336], ["Si", 0.0089, 0.5069, 0.9974], ["Si", 0.1683, 0.8384, 0.0018], ["Si", 0.0042, 0.0047, 0.0032], ["Si", 0.1618, 0.3245, 0.9998], ["Si", 0.3314, 0.6658, 0.9986], ["Si", 0.3365, 0.1679, 0.0016], ["Si", 0.5007, 0.4945, 0.9999], ["Si", 0.6703, 0.8325, 0.0004], ["Si", 0.4952, 0.9987, 0.0004], ["Si", 0.6662, 0.3306, 0.9986], ["Si", 0.8354, 0.6729, 0.9993], ["Si", 0.8296, 0.1698, 0.9995], ["C", 0.169, 0.6699, 0.0133], ["C", 0.3339, 0.001, 0.0154], ["C", 0.1706, 0.1681, 0.0153], ["C", 0.3317, 0.4974, 0.0113], ["C", 0.5012, 0.8322, 0.0116], ["C", 0.5035, 0.3334, 0.0145], ["C", 0.666, 0.665, 0.0132], ["C", 0.8332, 0.0029, 0.0133], ["C", 0.664, 0.165, 0.0135], ["C", 0.8369, 0.5027, 0.0102], ["C", 1.0, 0.8346, 0.0143], ["C", 0.9998, 0.3356, 0.0122], ["Si", 0.1669, 0.6668, 0.0535], ["Si", 0.3336, 0.0005, 0.0546], ["Si", 0.1679, 0.1672, 0.0546], ["Si", 0.3326, 0.4991, 0.0529], ["Si", 0.5001, 0.8329, 0.0532], ["Si", 0.5008, 0.333, 0.054], ["Si", 0.6664, 0.6659, 0.0536], ["Si", 0.8327, 0.0008, 0.0538], ["Si", 0.6657, 0.1663, 0.0536], ["Si", 0.8341, 0.5005, 0.0525], ["Si", 1.0, 0.8332, 0.0542], ["Si", 0.9999, 0.3341, 0.0531], ["C", 0.1667, 0.5, 0.067], ["C", 0.3333, 0.8333, 0.067], ["C", 0.1667, 1.0, 0.067], ["C", 0.3333, 0.3333, 0.067], ["C", 0.5, 0.6667, 0.067], ["C", 0.5, 0.1667, 0.067], ["C", 0.6667, 0.5, 0.067], ["C", 0.8333, 0.8333, 0.067], ["C", 0.6667, 1.0, 0.067], ["C", 0.8333, 0.3333, 0.067], ["C", 0.0, 0.6667, 0.067], ["C", 0.0, 0.1667, 0.067], ["Si", 0.1667, 0.5, 0.1075], ["Si", 0.3333, 0.8333, 0.1075], ["Si", 0.1667, 1.0, 0.1075], ["Si", 0.3333, 0.3333, 0.1075], ["Si", 0.5, 0.6667, 0.1075], ["Si", 0.5, 0.1667, 0.1075], ["Si", 0.6667, 0.5, 0.1075], ["Si", 0.8333, 0.8333, 0.1075], ["Si", 0.6667, 1.0, 0.1075], ["Si", 0.8333, 0.3333, 0.1075], ["Si", 0.0, 0.6667, 0.1075], ["Si", 0.0, 0.1667, 0.1075], ["C", 0.1667, 0.6667, 0.1209], ["C", 0.3333, 0.0, 0.1209], ["C", 0.1667, 0.1667, 0.1209], ["C", 0.3333, 0.5, 0.1209], ["C", 0.5, 0.8333, 0.1209], ["C", 0.5, 0.3333, 0.1209], ["C", 0.6667, 0.6667, 0.1209], ["C", 0.8333, 0.0, 0.1209], ["C", 0.6667, 0.1667, 0.1209], ["C", 0.8333, 0.5, 0.1209], ["C", 0.0, 0.8333, 0.1209], ["C", 0.0, 0.3333, 0.1209], ["Si", 0.1667, 0.6667, 0.1612], ["Si", 0.3333, 0.0, 0.1612], ["Si", 0.1667, 0.1667, 0.1612], ["Si", 0.3333, 0.5, 0.1612], ["Si", 0.5, 0.8333, 0.1612], ["Si", 0.5, 0.3333, 0.1612], ["Si", 0.6667, 0.6667, 0.1612], ["Si", 0.8333, 0.0, 0.1612], ["Si", 0.6667, 0.1667, 0.1612], ["Si", 0.8333, 0.5, 0.1612], ["Si", 0.0, 0.8333, 0.1612], ["Si", 0.0, 0.3333, 0.1612], ["C", 1.0, 0.5, 0.1745], ["C", 0.1667, 0.8333, 0.1745], ["C", 0.0, 0.0, 0.1745], ["C", 0.1667, 0.3333, 0.1745], ["C", 0.3333, 0.6667, 0.1745], ["C", 0.3333, 0.1667, 0.1745], ["C", 0.5, 0.5, 0.1745], ["C", 0.6667, 0.8333, 0.1745], ["C", 0.5, 1.0, 0.1745], ["C", 0.6667, 0.3333, 0.1745], ["C", 0.8333, 0.6667, 0.1745], ["C", 0.8333, 0.1667, 0.1745], ["Si", 1.0, 0.5, 0.2149], ["Si", 0.1667, 0.8333, 0.2149], ["Si", 0.0, 0.0, 0.2149], ["Si", 0.1667, 0.3333, 0.2149], ["Si", 0.3333, 0.6667, 0.2149], ["Si", 0.3333, 0.1667, 0.2149], ["Si", 0.5, 0.5, 0.2149], ["Si", 0.6667, 0.8333, 0.2149], ["Si", 0.5, 1.0, 0.2149], ["Si", 0.6667, 0.3333, 0.2149], ["Si", 0.8333, 0.6667, 0.2149], ["Si", 0.8333, 0.1667, 0.2149], ["C", 0.1667, 0.6667, 0.2284], ["C", 0.3333, 0.0, 0.2284], ["C", 0.1667, 0.1667, 0.2284], ["C", 0.3333, 0.5, 0.2284], ["C", 0.5, 0.8333, 0.2284], ["C", 0.5, 0.3333, 0.2284], ["C", 0.6667, 0.6667, 0.2284], ["C", 0.8333, 0.0, 0.2284], ["C", 0.6667, 0.1667, 0.2284], ["C", 0.8333, 0.5, 0.2284], ["C", 0.0, 0.8333, 0.2284], ["C", 0.0, 0.3333, 0.2284], ["H", 0.1667, 0.6667, 0.2512], ["H", 0.3333, 0.0, 0.2512], ["H", 0.1667, 0.1667, 0.2512], ["H", 0.3333, 0.5, 0.2512], ["H", 0.5, 0.8333, 0.2512], ["H", 0.5, 0.3333, 0.2512], ["H", 0.6667, 0.6667, 0.2512], ["H", 0.8333, 0.0, 0.2512], ["H", 0.6667, 0.1667, 0.2512], ["H", 0.8333, 0.5, 0.2512], ["H", 0.0, 0.8333, 0.2512], ["H", 0.0, 0.3333, 0.2512], ["Si", 0.2764, 0.8611, 0.8962], ["O", 0.9578, 0.1817, 0.7015], ["O", 0.8131, 0.179, 0.9647], ["N", 0.6975, 0.8292, 0.9628], ["B", 0.8663, 0.055, 0.6881], ["B", 0.7515, 0.3394, 0.8459], ["B", 0.5523, 0.9733, 0.9053], ["O", 0.4937, 0.8248, 0.6674], ["O", 0.2585, 0.2209, 0.7391], ["B", 0.6288, 0.936, 0.6751], ["O", 0.6118, 0.4613, 0.6501], ["N", 0.3819, 0.9253, 0.8108], ["N", 0.651, 0.2949, 0.6782], ["O", 0.1225, 0.6124, 0.6874], ["O", 0.0848, 0.3707, 0.8212], ["Si", 0.7183, 0.5512, 0.8209], ["N", 0.568, 0.5198, 0.8008], ["B", 0.9938, 0.9883, 0.9129], ["B", 0.2999, 0.1793, 0.6607], ["B", 0.2881, 0.9392, 0.789], ["O", 0.1507, 0.4741, 0.8736], ["N", 0.5504, 0.7094, 0.7396], ["O", 0.5837, 0.5002, 0.7488], ["O", 0.5651, 0.8568, 0.9195], ["O", 0.3044, 0.9892, 0.9191], ["N", 0.6448, 0.6078, 0.8502], ["O", 0.3509, 0.4976, 0.8373], ["O", 0.0115, 0.0214, 0.9686], ["O", 0.6738, 0.316, 0.6229], ["B", 0.7436, 0.2441, 0.895], ["N", 0.7424, 0.251, 0.8663], ["O", 0.1449, 0.3447, 0.6195], ["O", 0.6301, 0.8461, 0.6189], ["O", 0.5317, 0.7563, 0.8197], ["Si", 0.7343, 0.2366, 0.9416], ["O", 0.8468, 0.1585, 0.618], ["N", 0.3224, 0.0008, 0.7597], ["O", 0.2039, 0.7174, 0.9173], ["O", 0.0408, 0.5273, 0.9625], ["O", 0.5062, 0.4675, 0.9657], ["B", 0.1841, 0.558, 0.7053], ["N", 0.9682, 0.428, 0.7768], ["N", 0.2434, 0.6742, 0.8309], ["N", 0.9402, 0.6572, 0.7653], ["N", 0.9019, 0.0419, 0.6582], ["Si", 0.5155, 0.5976, 0.8266], ["O", 0.6844, 0.0516, 0.6559], ["N", 0.6442, 0.1154, 0.9143], ["N", 0.9013, 0.7444, 0.8731], ["O", 0.3554, 0.3274, 0.659], ["Si", 0.1263, 0.7665, 0.6907], ["O", 0.1823, 0.8657, 0.9673], ["O", 0.2845, 0.3687, 0.8907], ["O", 0.2883, 0.8824, 0.7011], ["B", 0.6497, 0.3563, 0.6493], ["O", 0.1354, 0.282, 0.9656], ["N", 0.6491, 0.3115, 0.9616], ["N", 0.482, 0.3338, 0.9149], ["O", 0.8739, 0.8684, 0.9248], ["O", 0.9577, 0.9316, 0.7773], ["B", 0.3818, 0.3501, 0.9031], ["O", 0.0461, 0.7754, 0.6619], ["Si", 0.3801, 0.1788, 0.7481], ["Si", 0.3705, 0.6189, 0.7502], ["O", 0.3043, 0.4491, 0.7575], ["Si", 0.3251, 0.0032, 0.9528], ["B", 0.0432, 0.3122, 0.6878], ["B", 0.0419, 0.8546, 0.8758], ["O", 0.4548, 0.4851, 0.6195], ["B", 0.5036, 0.1866, 0.6876], ["O", 0.193, 0.472, 0.9233], ["O", 0.0157, 0.3426, 0.6609], ["O", 0.0272, 0.7783, 0.715], ["B", 0.9544, 0.5386, 0.7726], ["Si", 0.3951, 0.7724, 0.8087], ["N", 0.1762, 0.8518, 0.8669], ["Si", 0.201, 0.5031, 0.84], ["Si", 0.6446, 0.8944, 0.7314], ["N", 0.4598, 0.1547, 0.7174], ["O", 0.8707, 0.1336, 0.7987], ["O", 0.4675, 0.2873, 0.7746], ["Si", 0.3907, 0.9742, 0.728], ["O", 0.0144, 0.4753, 0.6201], ["O", 0.3205, 0.6651, 0.9636], ["N", 0.1446, 0.8687, 0.8035], ["B", 0.8106, 0.08, 0.6426], ["B", 0.0305, 0.0523, 0.6466], ["O", 0.7723, 0.714, 0.7293], ["N", 0.4616, 0.9839, 0.6212], ["Si", 0.4821, 0.84, 0.6329], ["B", 0.2084, 0.3004, 0.7536], ["B", 0.2052, 0.439, 0.8958], ["O", 0.442, 0.911, 0.8863], ["O", 0.0686, 0.9799, 0.8908], ["B", 0.4729, 0.4248, 0.6435], ["O", 0.2766, 0.6424, 0.7258], ["B", 0.8205, 0.8086, 0.9506], ["B", 0.0258, 0.76, 0.6335], ["O", 0.0226, 0.006, 0.6189], ["O", 0.0462, 0.1268, 0.9243], ["Si", 0.2197, 0.8234, 0.8322], ["N", 0.3508, 0.1668, 0.9648], ["O", 0.1495, 0.8204, 0.6173], ["N", 0.828, 0.4914, 0.7156], ["N", 0.7207, 0.946, 0.6979], ["B", 0.627, 0.8494, 0.9415], ["O", 0.8465, 0.7125, 0.9648], ["O", 0.3481, 0.1392, 0.6172], ["O", 0.1514, 0.4167, 0.7037], ["B", 0.0666, 0.1483, 0.9528], ["B", 0.6345, 0.6394, 0.7397], ["Si", 0.9756, 0.7987, 0.7894], ["N", 0.07, 0.2315, 0.7668], ["B", 0.5339, 0.4353, 0.7748], ["B", 0.7423, 0.3941, 0.6983], ["O", 0.8545, 0.7112, 0.8129], ["B", 0.0593, 0.3884, 0.6337], ["O", 0.8354, 0.3464, 0.9164], ["O", 0.1531, 0.0935, 0.6623], ["Si", 0.4992, 0.3243, 0.9496], ["Si", 0.1827, 0.5969, 0.9407], ["Si", 0.9194, 0.0605, 0.7729], ["N", 0.758, 0.4243, 0.8249], ["Si", 0.9981, 0.304, 0.7915], ["B", 0.4099, 0.0746, 0.6347], ["O", 0.5172, 0.9358, 0.733], ["O", 0.3551, 0.7028, 0.7772], ["O", 0.4651, 0.989, 0.9654], ["O", 0.8884, 0.6895, 0.621], ["O", 0.7799, 0.9884, 0.7519], ["N", 0.4026, 0.1209, 0.6633], ["B", 0.7691, 0.688, 0.865], ["O", 0.3483, 0.6914, 0.6192], ["Si", 0.8852, 0.6528, 0.7304]]}, "definitions": "The barrier for holes is the channel's valence edge less the insulator's, and that for electrons is the insulator's conduction edge less the channel's. By our own rule, the glass's valence edge passes over one filled level for every 20 anions, which in oxides usually puts it 0.2 to 0.7 eV under the highest, and with nitrogen can put it further. Its conduction edge passes over up to as many empty levels that are spread over fewer than ten atoms.", "run_times": ["r²SCAN and HSE06 on the channel's crystal (8 atoms): 8 s on 16 vCPUs (Intel Xeon).", "melt, quench and vibrations of the glass with PET-MAD, 6 runs (129 atoms): 2,618 to 5,615 s each on 4 vCPUs (AMD EPYC).", "r²SCAN relaxation of the glass in the DFT code, 6 runs (129 atoms): 189 to 441 s each on 16 vCPUs (AMD EPYC, Intel Xeon).", "levels of the glass in the DFT code, once with HSE06 and twice with dielectric-dependent PBE0, 6 runs (129 atoms): 208 to 407 s each on 16 vCPUs (AMD EPYC).", "melt and quench of the insulator on the channel with PET-MAD, 10 runs (302 atoms): 709 to 1,896 s each on 16 vCPUs (AMD EPYC, Intel Xeon).", "r²SCAN relaxation of the stack in the DFT code, 10 runs (398 atoms): 198 to 577 s each on 16 vCPUs (AMD EPYC, Intel Xeon)."]}